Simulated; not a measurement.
{"formula": "Mg3Nb2O8", "space_group": "Cmce", "property": "point defect", "of": {"defect": "Al on Mg's site", "site": ["Mg", "8e", 0.25, 0.1305, 0.25]}, "method": {"name": "r²SCAN supercell at one k-point, searched from several starting structures in PBEsol, corrected for its size, and set against HSE06's band edges", "program": "VASP 6.6.1, with our DFT code for the band edges and the permittivity, and pydefect 0.10.1 for the correction"}, "notes": ["The remaining notes are on the crystal's structure and ground state.", "In a wide-gap oxide of Ti, V, Nb, Ta, Mo or W, the gap in r²SCAN is typically 0 to 15% below the measured edge of absorption, by our tests."], "caution": "Some of these results are doubtful; see the notes after them.", "structure": {"cell": {"a": 6.124, "b": 11.861, "c": 8.574}, "sites": [["Mg", "4a", 0, 0, 0], ["Mg", "8e", 0.25, 0.1305, 0.25], ["Nb", "8f", 0, 0.1246, 0.6176], ["O", "8f", 0, 0.0012, 0.2423], ["O", "8f", 0, 0.2434, 0.2322], ["O", "16g", 0.2418, 0.1162, 0.4917]], "relaxed_in": "r²SCAN", "starting_structure": "a guess, made by putting other elements into another crystal's structure, and relaxing or resizing it with learned potentials"}, "values": {"host_band_gap_eV": 6.11, "stable_charges": [1, 0, -1], "further_charges_may_be_stable": true, "transition_levels": [{"charges": "+1/0", "above_valence_band_eV": 5.04, "below_conduction_band_eV": 1.07}, {"charges": "0/-1", "above_valence_band_eV": 5.47, "below_conduction_band_eV": 0.64}], "formation_energy_with_fermi_level_at_valence_band_top_eV": {"+1": -3.24, "0": 1.8, "-1": 7.28}, "formation_energy_with_fermi_level_in_mid_gap_eV": -0.19, "growth_for_these_energies": {"favours_the_defect": "most", "chemical_potentials_from_elements_at_0_K_eV": {"Al": -2.62, "Mg": -2.19}, "in_equilibrium_with": ["the phases into which the crystal would decompose, in its place", "solid Mg₄Nb₂O₉ from the Materials Project", "solid MgNb₂O₆ from the Materials Project", "solid MgAl₂O₄ from the Materials Project", "solid MgNb₂O₄ from our own calculations"]}, "unpaired_electrons": {"+1": 0, "0": 1, "-1": 0}, "capture_of_a_carrier": {"charge_before": 0, "captures": "hole", "zero_phonon_line_eV": 5.05, "relaxation_energy_eV": 1.35, "mean_phonon_energy_meV": 58, "huang_rhys_factor": 23.0, "classical_barrier_to_nonradiative_capture_eV": 2.54, "emission_peak_if_radiative_eV": 3.7, "emission_width_at_300_K_eV": 0.73}}, "ground_state": {"method": "r²SCAN", "program": "our DFT code", "energy_above_hull_meV_per_atom": 46, "magnetic_order": "none"}, "notes_on_the_results": {"notes": ["Charges from +1 to −3 were calculated, in a supercell of 78 atoms whose images lie 10.5 Å apart. There, at one mean-value k-point, away from Γ, VASP relaxed 21 defect structures with PBEsol, and then, with r²SCAN, the best at each charge that the defect held. A relaxation stops, often at its first step in the second functional, once it is predicted to gain under 4 meV more in the first or 8 meV in the second, and that gain is counted. One that runs out of steps may have up to 50 meV left. The size correction (after Kumagai and Oba) uses a static permittivity of 8.1 to 9.1 by axis. Of two sites it is on the one that is lowest at a charge of +1, by 0.04 eV in PBEsol. Its other charges were started only there, and on another site its levels may differ.", "Aligned by the mean electrostatic potential, HSE06's valence-band top lies 0.75 eV below r²SCAN's, and its conduction-band bottom 0.39 eV above r²SCAN's, whose gap is 4.97 eV with the supercell's settings. Unless it is said below, a deep level stays put while those edges move, so its depth changes by that edge's shift.", "At a charge of +1, it has 6 O at 1.89 to 2.00 Å, where Mg had 6 O at 2.04 to 2.17 Å. At a charge of 0, with one unpaired electron and 71% of the atoms' spin on one Nb, it has 6 O at 1.86 to 2.02 Å, where Mg had 6 O at 2.04 to 2.17 Å. At a charge of −1, it has 6 O at 1.83 to 2.03 Å, where Mg had 6 O at 2.04 to 2.17 Å, and one O atom has moved 0.7 Å off its site. At a charge of −2, with one unpaired electron and 73% of the atoms' spin on one Nb, it has 6 O at 1.85 to 1.99 Å, where Mg had 6 O at 2.04 to 2.17 Å, and 2 O atoms have moved 0.6 to 0.7 Å off their sites.", "These energies put the crystal 46 meV per atom above its competing phases of other formulas, so it is taken as level with them, which narrows the chemical potentials' range or fixes them.", "At a charge of 0 the defect can capture a hole from the valence-band top, which frees 5.05 eV. The atoms then move, by 4.9 amu^½ Å in mass-weighted distance, and give 1.35 eV to phonons, so the emission peaks at 3.70 eV. Of that relaxation, 0.29 eV is the correction for the cell's size, mostly for the ions' polarisation beyond it. The motion and its forces are only those within the cell. By the forces that set off that motion, the phonons' mean energy is 58 meV, and so the Huang–Rhys factor is 23. That makes the band 0.66 eV wide at half its height in the cold, and 0.73 eV at 300 K. The two states' parabolas cross 2.5 eV up, which is the classical barrier to capture without light. Any error in HSE06's gap passes into these energies. Stiff modes rule the phonons' mean energy, so the Huang–Rhys factor is a lower bound. The hole is taken from its band's edge, though by this method it first traps itself in this crystal, by 0.57 eV, which would lower the zero-phonon line by as much. In our tests in GaN, this method's emission peaks were 0.15 to 0.9 eV too low.", "At a charge of −2, but for the move of the conduction-band bottom to HSE06's, electrons are bound hardly more deeply than in the perfect crystal, if at all, and may lie on the host. So that charge isn't counted. Whether a charge more negative than −1 is stable isn't known, since that turns on an energy that this method can't give.", "These numbers aren't settled, and are only for information. With the Fermi level at the valence-band top, the formation energy came out at 13.09 eV at a charge of −2 and 19.39 eV at −3. Counted from the valence-band top, the runs put the level (−1/−2) at 5.81 eV.", "O₂ is taken as no richer than at 1000 K and 1 bar, and all else is at 0 K. With the Fermi level less than 3.24 eV above the valence-band top its energy is below zero, so it would form until it had pushed the Fermi level back.", "By this method, the last electron at a charge of −1 is bound hardly more deeply, if at all, than one that traps itself in the perfect crystal, which gains 0.91 eV with its self-interaction avoided. So it may belong or pass to the host, and that charge may not be stable. This Al has its usual valence at a charge of +1, so at −2 the last electrons may be trapped on the host's atoms beside it. Only the nearest neighbours are listed, so longer bonds may be left out. In such a compound of Nb, HSE06's gap may be too wide as well as too narrow, and the levels' depths err with it. The edges' error also passes into the formation energies of charged states, and of those with a shallow or localised carrier."], "on_the_method": {"known_error": "Twenty donors' levels were 0.15 eV from measured ones on average, but the seven deeper than 0.1 eV were 0.4 off and the worst 1.4; formation energies were 0.5 eV off for Schottky and Frenkel pairs, nearly all in halides, and a like calculation of neutral oxygen vacancies was 0.8 eV off."}}, "run_times": {"this_property": ["Our DFT code, r²SCAN single point (26 atoms, 45 k-points): 11 s on 4 vCPUs (Intel Xeon).", "Our DFT code, HSE06 single point with band energies (26 atoms, 3×3×3 k-mesh, bands at 4 k-points): 2.0 min on 16 vCPUs (Intel Xeon).", "Our DFT code, r²SCAN single point with band energies (26 atoms, 90 k-points, bands at 4 k-points): 23 s on 4 vCPUs (Intel Xeon).", "Our DFT code, r²SCAN DFPT Γ-point phonons, permittivity and Born charges with their ground state (26 atoms, 45 k-points, further k-points of its own for the field's response): 55 s on 16 vCPUs (AMD EPYC).", "pydefect, finite-size charge corrections, 24 runs: 2 to 3 s each on 4 vCPUs, summing to 55 s.", "Its runs, timed or not, include those on the perfect crystal, and any on an element, but not those behind its hull of competing phases."]}}